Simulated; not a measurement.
{"formula": "ScPd7Ge2", "space_group": "I4/mmm", "property": "Bader charges", "method": {"name": "r²SCAN, with Bader's analysis of the density", "program": "our DFT code", "known_error": "In our tests on over 100 crystals, our DFT code's and VASP's mean charges of an element differed by 0.01 e in the median, and by about 0.3 e at most, in perchlorates, where our DFT code's match a calculation with all the electrons."}, "notes": ["Sites are numbered by element in the order of the structure's list, and are given only where an element's atoms differ by 0.05 e or more.", "A Bader charge is not an oxidation state: in a salt it's usually smaller, and in an alloy it also counts how the atoms share the space.", "Our own script averages the atoms' charges, and gives any maximum of the density on a bond between two like atoms of a non-metal or metalloid to those atoms.", "Electrons between the atoms, as in an electride, count as an atom's unless the density has a maximum there."], "structure": {"cell": {"a": 4.011, "c": 20.015}, "sites": [["Sc", "2a", 0, 0, 0], ["Pd", "2b", 0, 0, 0.5], ["Pd", "4d", 0, 0.5, 0.25], ["Pd", "8g", 0, 0.5, 0.1001], ["Ge", "4e", 0, 0, 0.3272]], "relaxed_in": "r²SCAN", "starting_structure": "a calculated one from the Alexandria database"}, "values": {"mean_charges_e": {"Sc": 1.68, "Pd": -0.38, "Ge": 0.5}, "charges_of_unlike_sites_e": {"Pd1": -0.54, "Pd2": -0.21, "Pd3": -0.43}, "mean_basin_volumes_Å3": {"Sc": 10.0, "Pd": 17.9, "Ge": 12.9}}, "ground_state": {"method": "r²SCAN", "program": "our DFT code", "energy_above_hull_meV_per_atom": 32, "magnetic_order": "none"}, "run_times": {"this_property": ["Our DFT code, r²SCAN single point with Bader charges (10 atoms, 576 k-points): 30 s on 4 vCPUs (AMD EPYC)."]}}